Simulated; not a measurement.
{"formula": "Ca3NpPu2N6", "space_group": "C2/m", "property": "magnetic ground state among collinear orders", "method": {"name": "r²SCAN", "program": "dft", "known_error": "On compounds of Ce, Yb and the actinides in our tests, it told rightly whether a magnet has a net moment or is an antiferromagnet in 29 of 41, and gave moments to 30 of 43 that have no magnetic order."}, "notes": ["The moments are spins alone, and a site's is that within a sphere whose radius is about 0.4 of its atom's shortest bond.", "A label such as N1 counts that element's sites, in the structure's order.", "The values with spin–orbit coupling rest on a further run, with no atom moved and the spins started along c. All the others leave it out. A small change in an actinide's spin doesn't show that the coupling matters little.", "The polarisation is averaged over about 0.1 eV.", "A partly filled 5f shell has several states in r²SCAN, and a calculation can end in one that is up to 0.1 eV per atom above the lowest, with another gap and another ranking of the magnetic orders. In our tests, r²SCAN's volumes for metals with moments on uranium, plutonium or americium ran from 6% too small to 15% too large.", "The moments on neptunium and plutonium are the spins alone, without the orbital moment, which opposes the spin and is usually as large or larger. The real moments on neptunium and plutonium, and their order, may be quite different, and in many such metals they vanish.", "r²SCAN can give a metal moments that are too large, or that the real one lacks, and can choose the wrong order."], "caution": "Some of these results are doubtful; see the notes after them.", "structure": {"cell": {"a": 6.064, "b": 10.538, "c": 6.008, "beta": 108.94}, "sites": [["Ca", "2a", 0, 0, 0], ["Ca", "4g", 0, 0.333, 0], ["Np", "2d", 0, 0.5, 0.5], ["Pu", "4h", 0, 0.1669, 0.5], ["N", "4i", 0.2593, 0, 0.7173], ["N", "8j", 0.2387, 0.3359, 0.7196]], "relaxed_in": "r²SCAN", "starting_structure": "a calculated one from the Alexandria database"}, "values": {"magnetic_order": "ferromagnetic", "kind_of_order_is_decided_in_this_method": false, "net_moment_μB_per_formula_unit": 11.0, "magnetisation_T": 0.71, "site_moments_μB": {"Np": 2.23, "Pu": 3.91, "N1": -0.16, "N2": -0.14}, "spin_polarisation_at_fermi_level_percent": 100, "whole_band_gap_of_the_insulating_spin_eV": 2.16, "with_spin_orbit": {"sizes_of_spin_moments_μB": {"Np": 2.03, "Pu": 3.78, "N": 0.16}, "net_spin_moment_μB_per_formula_unit": 10.56}, "without_it_on_the_same_k_points": {"sizes_of_spin_moments_μB": {"Np": 2.23, "Pu": 3.91, "N": 0.15}, "net_spin_moment_μB_per_formula_unit": 11.0}}, "ground_state": {"method": "r²SCAN", "program": "dft", "energy_above_hull_meV_per_atom": 0}, "notes_on_the_results": {"notes": ["By their coarse meshes of k-points, the list's energies can be several meV off.", "The magnetic order is undecided, since the states that were compared may fill their orbitals differently. The values are for the one that ends lowest.", "This is the lowest state found from 15 collinear starts. The list's distances and energies, per Np or Pu atom, are from rougher runs with fewer k-points, on the structure to which parallel spins first relaxed. With the two compared states relaxed and with the full k-points, the best other state lies 53 meV per Np or Pu atom higher. The list leaves out further states, from −14.1 up.", "The rougher runs and the final ones disagree by far more than their k-points explain, so they probably reached different fillings of the orbitals. So the differences from parallel spins in the list aren't couplings of the spins, and the order is in doubt.", "It is a half-metal, with its gap in the minority spin. DFT can miss strong correlation in the 5f bands of neptunium and plutonium, so the real states at the Fermi level may be quite different.", "The ground state's bands, in r²SCAN, touch or overlap only slightly, and that functional can close a real gap.", "Spin–orbit coupling takes the ground state's density of states at the Fermi level from 0.10 to 0.50 per eV per atom."]}}